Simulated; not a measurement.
{"series": "A molecule breaks one of a surface atom's bonds (the etchant: X₂; the proton's relay: none; the surface: Si(110), with one H on each top Si atom; the site: 1; the bond: to *Si (a back bond); the atom's end groups: X₂; the atom's bonds to the solid: 2; the earlier steps: 1 × HX)", "what_changes": "the halogen X", "about": "These values are gathered from the members' own records, and the series may have further members that aren't given here. A pair of members is compared in the methods that have both. The methods disagree on it if two put it in opposite orders, each by more than any stated margin, and it's otherwise too close to tell if one is within that margin. Signs are counted likewise. A percentage is null where the mean size is within the margin. Agreement between methods doesn't show that they're right.", "quantities": [{"quantity": "the reaction energy, in eV", "methods_and_checks": [{"for": ["F"], "about": "Plane-wave PAW DFT on slabs in VASP 6.6.1, with no zero-point terms. A learned potential proposed the structures, r²SCAN+rVV10 converged them, and any other method is a single point on those. Where 17 saddles from the same search were set against experiments, mostly for small molecules on silicon and metals, r²SCAN+rVV10's energy from the gas was off by 0.38 eV on average (70% of their mean size), and too low in 16. Against seven measured activation energies of eliminations from silanes, halodisilanes and germanes in the gas, r²SCAN+rVV10 with zero-point terms was off by 0.18 eV on average (8%), and missed our mark on the changes between like reactions (0.28 eV off, or about 100% of their mean size). On those molecules ωB97M-V (7%) and CCSD(T) (5%) met our marks. The highest step of one atom's removal didn't predict the measured activation energies of eight whole etches of Si and SiO₂, and missed our mark. Three of those, all by halogens or their atoms, had a stage for which no path to a stable product was found, and the other five were off by 0.8 eV on average (about 80%). These checks, and any counts of repeated searches, are from calculations in our DFT code, another code. The quickest 26 of 28 steps that were searched afresh in both codes had the same sort of outcome, though in one a search found only a part of the path. Their r²SCAN+rVV10 barriers and other energies differed by a mean 0.018 eV (under 2%), and by at most 0.05 eV but for two reaction energies (0.13 and 0.28 eV), whose searches probably found different products. The other 2 weren't compared. RPBE has no dispersion term, so can put a state that dispersion binds, as it does a large adsorbed molecule, far too high. The methods' agreement is therefore also counted without it."}, {"for": ["Cl", "Br"], "about": "Plane-wave PAW DFT on slabs in VASP 6.6.1, with no zero-point terms. A learned potential proposed the structures, r²SCAN+rVV10 converged them, and any other method is a single point on those. Where 17 saddles from the same search were set against experiments, mostly for small molecules on silicon and metals, r²SCAN+rVV10's energy from the gas was off by 0.38 eV on average (70% of their mean size), and too low in 16. Against seven measured activation energies of eliminations from silanes, halodisilanes and germanes in the gas, r²SCAN+rVV10 with zero-point terms was off by 0.18 eV on average (8%), and missed our mark on the changes between like reactions (0.28 eV off, or about 100% of their mean size). On those molecules ωB97M-V (7%) and CCSD(T) (5%) met our marks. The highest step of one atom's removal didn't predict the measured activation energies of eight whole etches of Si and SiO₂, and missed our mark. Three of those, all by halogens or their atoms, had a stage for which no path to a stable product was found, and the other five were off by 0.8 eV on average (about 80%). These checks, and any counts of repeated searches, are from calculations in our DFT code, another code. The quickest 26 of 28 steps that were searched afresh in both codes had the same sort of outcome, though in one a search found only a part of the path. Their r²SCAN+rVV10 barriers and other energies differed by a mean 0.018 eV (under 2%), and by at most 0.05 eV but for two reaction energies (0.13 and 0.28 eV), whose searches probably found different products. The other 2 weren't compared. RPBE has no dispersion term, so can put a state that dispersion binds, as it does a large adsorbed molecule, far too high. The methods' agreement is therefore also counted without it. A value “on a cluster” is a hybrid's on the slab, corrected to the named method on a cluster that is cut from it, and so isn't independent of that hybrid's."}], "agreement": {"margin": 0.03, "all methods but RPBE and ωB97M-V on a cluster": {"on_each_pair's_order": {"agree": 3, "disagree": 0}}, "all methods": {"on_each_pair's_order": {"agree": 3, "disagree": 0}}, "HSE06-D3(BJ) against r²SCAN+rVV10": {"on_each_pair's_order": {"agree": 3, "disagree": 0}, "mean_difference": 0.217, "mean_absolute_difference_as_percent_of_the_mean_size": 3.9}, "rev-vdW-DF2 against r²SCAN+rVV10": {"on_each_pair's_order": {"agree": 3, "disagree": 0}, "mean_difference": 0.353, "mean_absolute_difference_as_percent_of_the_mean_size": 6.4}, "RPBE against r²SCAN+rVV10": {"on_each_pair's_order": {"agree": 3, "disagree": 0}, "mean_difference": 0.63, "mean_absolute_difference_as_percent_of_the_mean_size": 11.5}, "ωB97M-V on a cluster against r²SCAN+rVV10": {"on_each_pair's_order": {"agree": 1, "disagree": 0}, "mean_difference": -0.075, "mean_absolute_difference_as_percent_of_the_mean_size": 1.9}}}, {"quantity": "the adsorption energy, in eV"}]}